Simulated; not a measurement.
{"formula": "C12H9NO4", "space_group": "P-1", "property": "electric field gradients and quadrupole couplings", "method": {"name": "r²SCAN+rVV10", "program": "dft", "known_error": "In our tests on 74 crystals, 83 quadrupole couplings of various elements lay typically 10% from the measured ones, and within 25% four times in five, though small ones can be far off."}, "notes": ["The gradients are for atoms at rest. Vzz is the tensor's principal value of largest size. A coupling is the size of eQVzz/h, for the isotope's tabulated quadrupole moment Q (Stone, IAEA, INDC(NDS)-0833, 2021). A site's number counts its element's sites in the structure's order.", "Our tests had no ²H, and no ¹⁴N in a molecule. Where water or a CH₃, NH₃ or NH₄ group turns, a measured coupling is an average, and can be far smaller.", "The remaining notes are on the crystal's structure and ground state.", "In a crystal of molecules, the gap in r²SCAN+rVV10 was typically 35 to 45% narrower than by G₀W₀ in our tests."], "caution": "Some of these results are doubtful; see the notes after them.", "structure": {"cell": {"a": 6.484, "b": 7.091, "c": 11.443, "alpha": 79.1, "beta": 78.68, "gamma": 76.2}, "sites": [["C", "2i", 0.0193, 0.2144, 0.1609], ["C", "2i", 0.0887, 0.7205, 0.5202], ["C", "2i", 0.0829, 0.6909, 0.3179], ["C", "2i", 0.138, 0.2326, 0.6659], ["C", "2i", 0.1319, 0.202, 0.4638], ["C", "2i", 0.1386, 0.8292, 0.8812], ["C", "2i", 0.1672, 0.7044, 0.6352], ["C", "2i", 0.2005, 0.1593, 0.3389], ["C", "2i", 0.2021, 0.2879, 0.0791], ["C", "2i", 0.2005, 0.6656, 0.4119], ["C", "2i", 0.2496, 0.1779, 0.556], ["C", "2i", 0.4486, 0.2643, 0.901], ["H", "2i", 0.1256, 0.8238, 0.9774], ["H", "2i", 0.163, 0.6452, 0.2323], ["H", "2i", 0.2255, 0.2168, 0.7398], ["H", "2i", 0.2823, 0.8629, 0.8231], ["H", "2i", 0.3712, 0.6015, 0.4008], ["H", "2i", 0.4216, 0.1219, 0.5444], ["H", "2i", 0.3879, 0.407, 0.8507], ["H", "2i", 0.4324, 0.7192, 0.0488], ["H", "2i", 0.5147, 0.1535, 0.8422], ["O", "2i", 0.2742, 0.1939, 0.984], ["O", "2i", 0.2712, 0.4222, 0.0973], ["O", "2i", 0.3464, 0.6402, 0.6594], ["O", "2i", 0.3748, 0.0813, 0.29], ["N", "2i", 0.0149, 0.2223, 0.2832]], "relaxed_in": "r²SCAN+rVV10", "starting_structure": "a measured one from the Crystallography Open Database"}, "values": {"sites": {"C1": {"Vzz_1e21_V_per_m2": -2.59, "asymmetry": 0.57}, "C2": {"Vzz_1e21_V_per_m2": 2.34, "asymmetry": 0.66}, "C3": {"Vzz_1e21_V_per_m2": 3.5, "asymmetry": 0.12}, "C4": {"Vzz_1e21_V_per_m2": 3.37, "asymmetry": 0.05}, "C5": {"Vzz_1e21_V_per_m2": 2.35, "asymmetry": 0.64}, "C6": {"Vzz_1e21_V_per_m2": 3.66, "asymmetry": 0.05}, "C7": {"Vzz_1e21_V_per_m2": 3.38, "asymmetry": 0.86}, "C8": {"Vzz_1e21_V_per_m2": 3.32, "asymmetry": 0.83}, "C9": {"Vzz_1e21_V_per_m2": 3.14, "asymmetry": 0.95}, "C10": {"Vzz_1e21_V_per_m2": 3.56, "asymmetry": 0.15}, "C11": {"Vzz_1e21_V_per_m2": 3.33, "asymmetry": 0.12}, "C12": {"Vzz_1e21_V_per_m2": 5.33, "asymmetry": 0.05}, "H1": {"Vzz_1e21_V_per_m2": 2.93, "asymmetry": 0.05, "isotope": "2H", "quadrupole_coupling_size_MHz": 0.202, "highest_NQR_line_MHz": 0.154}, "H2": {"Vzz_1e21_V_per_m2": 2.76, "asymmetry": 0.06, "isotope": "2H", "quadrupole_coupling_size_MHz": 0.191, "highest_NQR_line_MHz": 0.146}, "H3": {"Vzz_1e21_V_per_m2": 2.9, "asymmetry": 0.05, "isotope": "2H", "quadrupole_coupling_size_MHz": 0.2, "highest_NQR_line_MHz": 0.152}, "H4": {"Vzz_1e21_V_per_m2": 2.82, "asymmetry": 0.04, "isotope": "2H", "quadrupole_coupling_size_MHz": 0.195, "highest_NQR_line_MHz": 0.148}, "H5": {"Vzz_1e21_V_per_m2": 2.76, "asymmetry": 0.05, "isotope": "2H", "quadrupole_coupling_size_MHz": 0.191, "highest_NQR_line_MHz": 0.145}, "H6": {"Vzz_1e21_V_per_m2": 2.89, "asymmetry": 0.05, "isotope": "2H", "quadrupole_coupling_size_MHz": 0.2, "highest_NQR_line_MHz": 0.152}, "H7": {"Vzz_1e21_V_per_m2": 2.67, "asymmetry": 0.1, "isotope": "2H", "quadrupole_coupling_size_MHz": 0.184, "highest_NQR_line_MHz": 0.143}, "H8": {"Vzz_1e21_V_per_m2": 2.79, "asymmetry": 0.11, "isotope": "2H", "quadrupole_coupling_size_MHz": 0.193, "highest_NQR_line_MHz": 0.15}, "H9": {"Vzz_1e21_V_per_m2": 2.7, "asymmetry": 0.09, "isotope": "2H", "quadrupole_coupling_size_MHz": 0.186, "highest_NQR_line_MHz": 0.144}, "O1": {"Vzz_1e21_V_per_m2": 15.3, "asymmetry": 0.37, "isotope": "17O", "quadrupole_coupling_size_MHz": 9.44, "highest_NQR_line_MHz": 2.76}, "O2": {"Vzz_1e21_V_per_m2": -14.6, "asymmetry": 0.03, "isotope": "17O", "quadrupole_coupling_size_MHz": 9.01, "highest_NQR_line_MHz": 2.7}, "O3": {"Vzz_1e21_V_per_m2": -15.8, "asymmetry": 0.12, "isotope": "17O", "quadrupole_coupling_size_MHz": 9.76, "highest_NQR_line_MHz": 2.92}, "O4": {"Vzz_1e21_V_per_m2": -15.5, "asymmetry": 0.06, "isotope": "17O", "quadrupole_coupling_size_MHz": 9.6, "highest_NQR_line_MHz": 2.88}, "N": {"Vzz_1e21_V_per_m2": -7.13, "asymmetry": 0.23, "Vzz_axis": "at 90° to its shortest bond (to C)", "isotope": "14N", "quadrupole_coupling_size_MHz": 3.52, "highest_NQR_line_MHz": 2.84}}}, "ground_state": {"method": "r²SCAN+rVV10", "program": "dft", "energy_above_hull_meV_per_atom": 255, "magnetic_order": "none"}, "notes_on_the_results": {"notes": ["By Löwdin's projections, N's p orbital along the axis of Vzz holds 1.55 electrons, and the two across it 1.20 each on average. These counts move charge from anions to cations, so they compare only between sites with like neighbours, and to about 0.03 electron. In our tests such counts followed large changes of a gradient, but not always those of about 10%.", "Where the asymmetry is near 1, Vzz's sign and axis say little.", "The remaining notes are on the crystal's structure and ground state.", "Its volume ends 9% smaller than in the measured structure from which it began. The calculation leaves out thermal and zero-point expansion."]}, "run_times": {"this_property": ["r²SCAN+rVV10 single point with electric field gradients (52 atoms, 90 k-points): 19 s on 16 vCPUs (AMD EPYC).", "r²SCAN+rVV10 single point (52 atoms, 90 k-points): 25 s on 16 vCPUs (AMD EPYC).", "Together these used 12 vCPU-minutes."]}}